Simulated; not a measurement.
{"material": "amorphous Ge₂₇S₅₉Se₁₄", "family": "selector and phase-change alloys", "design": {"base": "S", "second": "Se", "second_percent": 14, "third": "Ge", "third_percent": 27, "fourth": null, "fourth_percent": 0}, "nominal_atomic_percent": {"Ge": 27.0, "S": 59.0, "Se": 14.0}, "method": "A learned potential (a NEP) cooled 6 melts of about 100 atoms (starting temperature 1200 K) at 0.7 K/ps, under 0.3 GPa, and another, PET-MAD, annealed them. r²SCAN+rVV10 then relaxed each glass's atoms and volume at 0 K. The melts were cooled under a load, which was chosen to bring six trial glasses near their measured densities. So fast a quench leaves more disorder than a real glass has, and the composition may really crystallise or unmix. VASP then calculated the cells in r²SCAN+rVV10 at one k-point, without spin. A cell counts as relaxed if no force is over 0.15 eV/Å. A learned potential proposes how the ions follow a strain or a field, and directions in which it slides are pinned. That can leave one cell's modulus a fifth too high. The moduli are Voigt's averages, an upper bound. Neighbours are counted within 0.4 Å of the sum of their covalent radii but not across four-membered rings, and their means are over the atoms. The mean bond length averages each kind of bond's median. The formation energy is from the elements' crystals and molecules, whose runs had their own cutoff and k-meshes, with no correction. The electrons' responses are plain r²SCAN's. The spectrum is of independent electrons on a finer mesh, with the empty bands raised by HSE06's shift. Tauc's line is fitted where α is 100,000 to 400,000 per cm. The index is at 1550 nm, from that spectrum alone. The index leaves out the defects' absorption, below the Tauc gap or under 0.25 eV in r²SCAN. A nearly gapless cell's index can be a fifth from the others'.", "check_against_measurements": {"summary": "Against measurements on chalcogenide films and glasses, this method's mean error, and its root-mean-square error in a change, were: density 3% low and 4% (32 cases, and 1 with no value); Young's modulus 14% low and 20% (32 cases); index 7% high and 11% (18 cases); dielectric constant κ 4% high and 24% (8 cases, and 2 with no value); Tauc gap 22% low and 29% (27 cases). Over amorphous materials of all sorts, they were 1% high and 2% for 50 bond lengths, and 1% high and 13% for 53 coordination numbers. Between like materials the Tauc gap did no better than predicting no change. There were too few cases to judge dielectric constant κ. No formation energy or thermal conductivity was compared.", "properties": {"density": {"bar": "met", "least_change_taken_as_resolved": "10%"}, "Young's modulus": {"bar": "missed, with an error in a change of 20%, against a bar of 13% and 44% for predicting no change", "least_change_taken_as_resolved": "22%"}, "refractive index": {"bar": "missed, with an error in a change of 11%, against a bar of 3.5% and 22% for predicting no change", "least_change_taken_as_resolved": "13%"}, "mean bond length": {"bar": "missed, with an error in a change of 2.7% among films, against a bar of 2% and 22% for predicting no change", "least_change_taken_as_resolved": "4%"}, "mean coordination number": {"bar": "missed, with an error in a change of 13% (15% among films), against a bar of 10% and 69% for predicting no change", "least_change_taken_as_resolved": "17%"}}, "failed": {"Tauc gap, between like materials": "an error in a change of 29%, against a bar of 9% and 24% for predicting no change"}}, "remarks": ["Tauc's line is fitted to the cells' mean r²SCAN spectrum of independent electrons, raised by that much, where α is 100,000 to 400,000 cm⁻¹."], "density_g_per_cm3": {"mean": 2.897, "standard_error": 0.023, "cells": 6}, "youngs_modulus_gpa": {"mean": 12.646, "standard_error": 0.615, "cells": 5}, "refractive_index": {"mean": 2.157, "standard_error": 0.011, "cells": 4}, "static_dielectric_constant": {"mean": 6.553, "standard_error": 0.219, "cells": 3}, "tauc_gap_ev": {"mean": 2.168, "standard_error": 0.082, "cells": 4}, "mean_coordination": {"mean": 2.543, "standard_error": 0.003, "cells": 6}, "mean_bond_length_angstrom": {"mean": 2.242, "standard_error": 0.001, "cells": 6}, "formation_energy_ev_per_atom": {"mean": -0.208, "standard_error": 0.004, "cells": 6}, "reuss_lower_bound_on_youngs_modulus_gpa": 7.835, "neighbours": {"Ge": {"S": {"number": 3.296, "median_distance_angstrom": 2.239}, "Se": {"number": 0.704, "median_distance_angstrom": 2.37}}, "S": {"Ge": {"number": 1.508, "median_distance_angstrom": 2.239}, "S": {"number": 0.379, "median_distance_angstrom": 2.049}, "Se": {"number": 0.121, "median_distance_angstrom": 2.215}}, "Se": {"Ge": {"number": 1.357, "median_distance_angstrom": 2.37}, "S": {"number": 0.512, "median_distance_angstrom": 2.215}, "Se": {"number": 0.119, "median_distance_angstrom": 2.356}}}, "spectrum": {"note": "Near and below the gap it includes the defect states that so fast a quench leaves.", "photon_energy_ev": [1.2, 1.7, 2.2, 2.7, 3.2, 3.7, 4.2, 4.7, 5.2], "epsilon_2": [0.0, 0.045, 0.178, 0.654, 1.618, 2.519, 3.562, 4.033, 4.232]}, "notes_on_the_results": {"remarks": ["Cell 1 gave no response to a field. Its Born charges missed their sum rule by over 0.1 e an atom, as a stalled run's can, and it is left out.", "Cell 4 gave no elastic constants. They came out unstable, which this method's noise can cause.", "HSE06's highest filled and lowest empty levels at Γ, which may be a defect's, lie 1.46, 1.55, 1.71, 2.59 eV apart in the cells. It puts the six levels on each side of the gap 0.69 eV further apart, on average, than r²SCAN does.", "The cells' own indices are 2.139, 2.177, 2.176, 2.136, and those cells' mean density is 2.914 g/cm³."]}, "run_times": ["melt and quench on a learned NEP in LAMMPS, and an anneal on PET-MAD-S 1.6, 6 runs (100 atoms): 1,205 to 1,343 s each on 4 vCPUs (AMD EPYC).", "r²SCAN+rVV10 relaxation in VASP, 6 runs (100 atoms): 263 to 1,731 s each on 16 vCPUs (AMD EPYC, Intel Xeon).", "r²SCAN response to a field in VASP, 4 runs (100 atoms): 2,112 to 3,272 s each on 16 vCPUs (AMD EPYC).", "r²SCAN+rVV10 elastic constants in VASP, 5 runs (100 atoms): 707 to 1,557 s each on 16 vCPUs (AMD EPYC, Intel Xeon).", "HSE06 levels in VASP, 4 runs (100 atoms): 128 to 263 s each on 16 vCPUs (AMD EPYC, Intel Xeon).", "r²SCAN optical spectrum in VASP, 4 runs (100 atoms): 347 to 704 s each on 16 vCPUs (AMD EPYC, Intel Xeon).", "r²SCAN+rVV10 force constants in VASP, 3 runs (100 atoms): 536 to 786 s each on 16 vCPUs (AMD EPYC, Intel Xeon).", "r²SCAN+rVV10 elastic constants in VASP, with no result: 919 s on 16 vCPUs (AMD EPYC)."]}